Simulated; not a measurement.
{"formula": "Hf2O", "space_group": "Pnnm", "property": "band gap", "method": {"name": "HSE06, without phonons or spin–orbit coupling", "program": "dft", "known_error": "In our tests HSE06 closed several narrow gaps, of up to 0.3 eV, and an optical one of 0.75 eV. A zero can also be false where the real crystal has a lower symmetry."}, "notes": ["The calculation keeps the crystal's symmetry, so it could miss a gap that needs orbitals or charges to order, or atoms to pair."], "structure": {"cell": {"a": 5.073, "b": 5.708, "c": 3.159}, "sites": [["Hf", "4g", 0.2363, 0.3406, 0], ["O", "2a", 0, 0, 0]], "relaxed_in": "r²SCAN", "starting_structure": "a calculated one from the Alexandria database"}, "values": {"band_gap_eV": 0.0}, "ground_state": {"method": "r²SCAN", "program": "dft", "energy_above_hull_meV_per_atom": 51, "band_gap_eV": 0.0, "band_gap_with_spin_orbit_eV": 0.0, "magnetic_order": "none"}, "run_times": {"this_property": ["HSE06 single point with band energies (6 atoms, 250 k-points, bands at 7 k-points): 2.5 min on 16 vCPUs (AMD EPYC)."]}}